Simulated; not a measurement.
{"formula": "RbCaCrO4", "space_group": "P2_1/m", "property": "refractive index and optical absorption", "method": {"name": "r²SCAN+U by independent particles, moved to HSE06's gap, without excitons, local fields, phonons or spin–orbit coupling", "program": "dft", "known_error": "We have no test on magnets, and in our tests on 54 other crystals with direct gaps over 1.2 eV, it missed the refractive index measured below the gap by 3% on average."}, "notes": ["HSE06 can hold up moments and open a false gap in a compound that is really a metal, as many with one d electron or a mixed valence are.", "The onsets share the error of HSE06's gap. In our tests on 44 magnetic insulators of 3d metals, HSE06 missed the measured gap, mostly an edge of absorption, by 0.7 eV on average, and was usually too wide.", "Coordinates of k are in the reciprocal axes of the conventional cell.", "The remaining notes are on the crystal's structure and ground state.", "r²SCAN+U can choose the wrong magnetic order, or give one to a crystal that really has none."], "caution": "Some of these results are doubtful; see the notes after them.", "structure": {"cell": {"a": 5.756, "b": 5.77, "c": 7.525, "beta": 107.29}, "sites": [["Rb", "2e", 0.2036, 0.25, 0.4318], ["Ca", "2e", 0.2868, 0.25, 0.9556], ["Cr", "2e", 0.7407, 0.25, 0.8333], ["O", "2e", 0.9278, 0.25, 0.6971], ["O", "2e", 0.9329, 0.25, 0.0521], ["O", "4f", 0.4539, 0.5208, 0.1915]], "relaxed_in": "r²SCAN+U (U = 1 eV on Cr)", "starting_structure": "a calculated one from the Alexandria database"}, "values": {"refractive_index_at_long_wavelengths": 1.78, "electronic_permittivity": 3.17, "refractive_index_at_589_nm": 1.83, "refractive_index_at_589_nm_by_polarisation": {"nearly perpendicular to the ab plane": 1.81, "along b": 1.81, "at 6° from a": 1.87}, "birefringence_at_long_wavelengths": 0.063, "birefringence_at_589_nm": 0.054, "abbe_number": null, "onset_of_direct_absorption_at_1_per_μm_eV": 2.49, "onset_above_band_gap_eV": 0.24, "onset_of_direct_absorption_at_10_per_μm_eV": 5.09, "direct_absorption_at_589_nm_per_μm": 0, "efficiency_of_an_ideal_solar_cell_0.5_μm_thick_by_direct_absorption_percent": 7.1}, "ground_state": {"method": "r²SCAN+U", "program": "dft", "energy_above_hull_meV_per_atom": 82, "magnetic_order": "ferromagnetic", "kind_of_order_is_decided_in_this_method": false}, "notes_on_the_results": {"notes": ["Every transition is moved up by 1.76 eV, which makes the least direct gap 2.27 eV, as in HSE06. The band gap in HSE06 is 2.24 eV, and without phonons nothing is absorbed between the two.", "The transition across r²SCAN+U's least direct gap, at the zone-boundary point k = (0, 0, 0.5), is forbidden or nearly so: its Kane energy 2|p|²/m is under 0.01 eV. No transition at that point up to 3.0 eV higher has a mean Kane energy of 1 eV.", "Some polarisation reaches 1 per μm at 2.39 eV, and at 2.62 eV all of them do, a spread of 0.23 eV. The first polarisation lies along b and the last at 7° from c, 90° apart.", "Up to 9 eV, the mean ε₂, smoothed by 0.1 eV, has 6 peaks, of which the lowest in energy and the most prominent are 0.29 at 2.7 eV, 1.7 at 5.3 eV, 4.0 at 7.2 eV and 4.8 at 8.5 eV.", "The mean index rises by 0.0536 from 656 to 486 nm, for an Abbe number of 15.5, which doesn't count, since the crystal absorbs at or near those wavelengths.", "Sunlight (AM1.5G) offers 9.9 mA/cm² above the band gap of 2.24 eV, of which a film 500 nm thick on a mirror, with no reflection at its front, absorbs 4.0. With only the radiative loss of a perfect absorber with that gap, a film's efficiency would be 7.1%. That is as uncertain as the absorption near the edge.", "The shift exceeds the gap that it corrects, so the strength of the absorption near the edge is uncertain. Where that absorption is strong, the index is uncertain too, even at long wavelengths. In a magnet one shift for all transitions is crude, and those within an ion's own shell, which colour many such crystals, are missing.", "The remaining notes are on the crystal's structure and ground state.", "The magnetic order is undecided, since the lowest states are too close to rank with confidence.", "The gap depends on the order: in r²SCAN+U and on the same k-points, another state, with opposed spins and no net moment, has a gap that is 0.19 eV wider.", "In our tests on oxides of tetravalent or pentavalent Cr, so narrow a gap in r²SCAN with a U was typically a quarter of HSE06's. So it may be several times too narrow, though the only one that we could set against measurement was too wide."]}, "run_times": {"this_property": ["HSE06 single point with band energies (14 atoms, 30 k-points, bands at 7 k-points, spin-polarised): 44 s on 16 vCPUs (Intel Xeon).", "r²SCAN+U single point with independent-particle optics (14 atoms, 200 k-points, 100-point k-mesh for the optics, 127 bands, k·p interpolation between the k-points, spin-polarised): 62 s on 16 vCPUs (Intel Xeon).", "r²SCAN+U single point with independent-particle optics (14 atoms, 200 k-points, 1 k-point for the optics, 40 empty bands, spin-polarised): 76 s on 16 vCPUs (Intel Xeon).", "Together these used 49 vCPU-minutes."]}}